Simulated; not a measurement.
{"formula": "FeSO4·H2O", "space_group": "C2/c", "property": "relaxed structure and ground state", "method": {"name": "r²SCANh", "program": "dft", "in_general": "The crystal is relaxed with density functional theory in a plane-wave PAW code, using r²SCANh, a hybrid of r²SCAN with a tenth of exact exchange, with spin. DFT starts from a learned potential's guess (PET-MAD or PET-OMat) where that lies near the starting structure, and from the starting structure too where the guess goes far. A few collinear magnetic orders are tried wherever a moment survives, and the relaxation keeps the starting symmetry unless such an order lowers it. All this is at 0 K, for perfectly ordered crystals, without zero-point energy, spin–orbit coupling, a Hubbard U or long-range dispersion forces. Here r²SCAN relaxes each crystal first and searches its magnetic orders. r²SCANh then relaxes it again on a coarser k-mesh, and its energy is corrected to the usual mesh by the change that r²SCAN shows between the two. That leaves an error of about 2 meV per atom in an insulator, and up to 20 in a metal. Where both functionals give a crystal no moments and a gap of over 0.15 eV, and r²SCAN shows that the coarser mesh displaces its structure, that is corrected in the same way."}, "values": {"volume_Å3_per_atom": 10.1, "density_g_per_cm3": 3.1, "formation_energy_eV_per_atom": -1.433, "band_gap_eV": 3.11, "least_direct_gap_eV": 3.11, "magnetic_order": "antiferromagnetic", "net_spin_moment_μB_per_formula_unit": 0.0, "largest_atomic_spin_moment_μB": 3.46}, "structure": {"cell": {"a": 6.978, "b": 7.633, "c": 7.595, "beta": 115.94}, "sites": [["Fe", "4c", 0.25, 0.25, 0], ["H", "8f", 0.0846, 0.0334, 0.7063], ["S", "4e", 0, 0.4096, 0.25], ["O", "4e", 0, 0.8917, 0.25], ["O", "8f", 0.0176, 0.3009, 0.0994], ["O", "8f", 0.1916, 0.476, 0.8397]], "relaxed_in": "r²SCANh", "starting_structure": "a measured one from the Crystallography Open Database", "before_relaxation": {"space_group": "C2/c", "cell": {"a": 7.116, "b": 7.518, "c": 7.599, "beta": 116.31}, "sites": [["Fe", "4c", 0.25, 0.25, 0], ["H", "8f", 0.0475, 0.0166, 0.6871], ["S", "4e", 0, 0.3962, 0.25], ["O", "4e", 0, 0.8989, 0.25], ["O", "8f", 0.0289, 0.2839, 0.1058], ["O", "8f", 0.1868, 0.4918, 0.8499]]}}, "measured": ["Measured at 298 K: a = 7.116 Å, b = 7.518 Å, c = 7.599 Å and β = 116.31° (Kaduk, Acta Crystallographica B, 2002; COD 2103101). The relaxed volume is 0.2% smaller. In the measured cell, the relaxed fractional coordinates put every atom but H within 0.16 Å of its measured place, and every H within 0.27 Å. A measured place of H is often rough, above all where it was found with X-rays, which hardly see H and put it too near the atom that it is bonded to."], "notes_on_the_results": {"notes": ["Relaxed FeSO₄·H₂O: space group C2/c, 18 atoms in the primitive cell, 10.10 Å³ per atom, 3.10 g/cm³", "Neighbours: Fe has 6 O (2 at 2.05, 2 at 2.10 and 2 at 2.22 Å) [FeO₆ octahedron, angles 86 to 94°]. H has 1 O at 0.98 Å, and faces 1 O at 1.80 Å (O–H···O 156°). S has 4 O (2 at 1.46 and 2 at 1.49 Å). O1 has 2 H at 0.98 Å (109° apart) and 2 Fe at 2.22 Å (Fe–O–Fe 122°). O2 has 1 S at 1.46 Å and 1 Fe at 2.10 Å (S–O–Fe 137°). O3 has 1 S at 1.49 Å and 1 Fe at 2.05 Å (S–O–Fe 132°). The shortest Fe–Fe distance is 3.87 Å.", "DFT ends in this structure both from the starting structure and from a learned potential's guess. Those two relaxations were in r²SCAN, from whose result r²SCANh went on.", "Formation energy: −1.433 eV per atom, from ferromagnetic bcc Fe (space group Im-3m), H₂ molecules, orthorhombic S₈ (space group Fddd) and O₂ molecules.", "Magnetism: antiferromagnetic, with no net moment. Spins are opposed in all of the Fe–Fe pairs at 3.87 Å and in all at 5.17 Å. The spins form alternating (100) layers, 3.1 Å apart. The moments within atomic spheres, whose radii are about 0.4 of each atom's shortest bond and so grow with it, are Fe ±3.46 μB. r²SCAN searched the magnetic orders from nine collinear starts, and its best with opposed spins was then relaxed in r²SCANh, as were parallel spins. In r²SCANh it lies 9.8 meV per Fe below them. In r²SCAN itself, the best order with opposed spins lies 14.1 meV per Fe below parallel spins.", "r²SCAN had relaxed the crystal to 10.13 Å³ per atom.", "Band gap (r²SCANh): 3.11 eV, direct. That is in the zone of the magnetic cell, which is twice as large as the crystal's primitive cell and folds its bands. On this structure r²SCAN's gap is 1.35 eV, and direct."]}, "run_times": {"this_calculation": ["r²SCAN single point, 10 runs: from 8 s (18 atoms, 36 k-points, light settings) to 23 s (36 atoms, 18 k-points, spin-polarised, light settings) on 4 vCPUs, summing to 2.2 min.", "r²SCAN single point, 11 runs (spin-polarised): from 6 s (36 atoms, 24 k-points, light settings) to 33 s (36 atoms, 120 k-points) on 16 vCPUs, summing to 2.7 min.", "r²SCAN relaxation, 2 runs (18 atoms, spin-polarised, 8 steps): 10 s (32 k-points) and 13 s (48 k-points) on 16 vCPUs (Intel Xeon).", "r²SCANh single point, 2 runs (spin-polarised): 62 s (36 atoms, 24 k-points) and 66 s (18 atoms, 48 k-points) on 16 vCPUs (AMD EPYC).", "PBEsol+U single point, 4 runs (spin-polarised): from 8 s to 18 s (both of those: 36 atoms, 8 k-points) on 4 vCPUs (AMD EPYC), summing to 47 s.", "PBEsol+U search for the lowest filling of the orbitals, 2 runs (spin-polarised, light settings): 30 s (18 atoms, 18 k-points) and 42 s (36 atoms, 8 k-points) on 4 vCPUs (AMD EPYC).", "r²SCANh single point, 2 runs (spin-polarised): 2.1 min (18 atoms, 48 k-points) and 8.6 min (36 atoms, 24 k-points) on 16 vCPUs (AMD EPYC).", "r²SCANh relaxation, 2 runs (spin-polarised, 4 steps): 81 s (18 atoms, 48 k-points) and 2.5 min (36 atoms, 24 k-points) on 16 vCPUs (AMD EPYC).", "r²SCAN single point with band energies, 2 runs (36 atoms, 120 k-points, spin-polarised): 28 s (bands at 75 k-points) and 49 s (bands at 18 k-points) on 16 vCPUs.", "r²SCANh single point with band energies (36 atoms, 3×3×3 k-mesh, bands at 1 k-point, spin-polarised): 50 s on 16 vCPUs (AMD EPYC).", "Together these used 6.1 vCPU-hours."]}}